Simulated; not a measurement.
{"formula": "C36H20F8N4O8", "space_group": "P-1", "property": "Bader charges", "method": {"name": "r²SCAN+rVV10, with Bader's analysis of the density", "program": "our DFT code", "known_error": "In our tests on over 100 crystals, our DFT code's and VASP's mean charges of an element differed by 0.01 e in the median, and by about 0.3 e at most, in perchlorates, where our DFT code's match a calculation with all the electrons."}, "notes": ["Sites are numbered by element in the order of the structure's list, and are given only where an element's atoms differ by 0.05 e or more.", "A Bader charge is not an oxidation state: in a salt it's usually smaller, and in an alloy it also counts how the atoms share the space.", "Our own script averages the atoms' charges, and gives any maximum of the density on a bond between two like atoms of a non-metal or metalloid to those atoms.", "The remaining notes are on the crystal's structure and ground state.", "In a crystal of molecules, the gap in r²SCAN+rVV10 was typically 35 to 45% narrower than by G₀W₀ in our tests."], "caution": "The crystal's structure or ground state is in some doubt; see the notes after the results.", "structure": {"cell": {"a": 7.814, "b": 9.61, "c": 10.78, "alpha": 87.86, "beta": 71.81, "gamma": 74.83}, "sites": [["C", "2i", 0.0325, 0.4781, 0.1174], ["C", "2i", 0.0524, 0.0672, 0.0859], ["C", "2i", 0.0718, 0.7369, 0.4062], ["C", "2i", 0.1043, 0.1628, 0.5162], ["C", "2i", 0.1218, 0.4131, 0.8872], ["C", "2i", 0.128, 0.8785, 0.9196], ["C", "2i", 0.1398, 0.7467, 0.2709], ["C", "2i", 0.1537, 0.3948, 0.0075], ["C", "2i", 0.1702, 0.0252, 0.5576], ["C", "2i", 0.1776, 0.9502, 1.0072], ["C", "2i", 0.1756, 0.6294, 0.4654], ["C", "2i", 0.2094, 0.2026, 0.3968], ["C", "2i", 0.2467, 0.3178, 0.7687], ["C", "2i", 0.2613, 0.7475, 0.835], ["C", "2i", 0.3024, 0.6498, 0.199], ["C", "2i", 0.3339, 0.9343, 0.4786], ["C", "2i", 0.337, 0.5352, 0.3886], ["C", "2i", 0.3696, 0.105, 0.3226], ["H", "2i", 0.0625, 0.8255, 0.2203], ["H", "2i", 0.0966, 0.9849, 0.6481], ["H", "2i", 0.1364, 0.6192, 0.5703], ["H", "2i", 0.1666, 0.3079, 0.3607], ["H", "2i", 0.3568, 0.6498, 0.0932], ["H", "2i", 0.4129, 0.1155, 0.7165], ["H", "2i", 0.39, 0.8275, 0.508], ["H", "2i", 0.485, 0.536, 0.8021], ["H", "2i", 0.4228, 0.4487, 0.4273], ["H", "2i", 0.4511, 0.1306, 0.2273], ["O", "2i", 0.2778, 0.744, 0.7171], ["O", "2i", 0.2887, 0.1831, 0.7966], ["O", "2i", 0.298, 0.3668, 0.6611], ["O", "2i", 0.3458, 0.652, 0.8958], ["N", "2i", 0.3951, 0.5467, 0.2588], ["N", "2i", 0.4299, 0.9738, 0.3632], ["F", "2i", 0.0719, 0.4549, 0.23], ["F", "2i", 0.1109, 0.1293, 0.1686], ["F", "2i", 0.3075, 0.3016, 0.0184], ["F", "2i", 0.3506, 0.909, 1.0163]], "relaxed_in": "r²SCAN+rVV10", "starting_structure": "a measured one from the Crystallography Open Database"}, "values": {"mean_charges_e": {"C": 0.45, "H": 0.22, "O": -1.25, "N": -1.37, "F": -0.68}, "charges_of_unlike_sites_e": {"C1": 0.58, "C2": 0.57, "C3": 0.0, "C4": 0.0, "C5": 0.07, "C6": 0.05, "C7": 0.01, "C8": 0.62, "C9": -0.01, "C10": 0.58, "C11": 0.01, "C12": 0.01, "C13": 1.78, "C14": 1.81, "C15": 0.5, "C16": 0.53, "C17": 0.51, "C18": 0.56, "H1": 0.1, "H2": 0.11, "H3": 0.14, "H4": 0.1, "H5": 0.19, "H6": 0.62, "H7": 0.14, "H8": 0.58, "H9": 0.16, "H10": 0.11}, "mean_basin_volumes_Å3": {"C": 9.1, "H": 4.8, "O": 17.7, "N": 13.9, "F": 14.8}}, "ground_state": {"method": "r²SCAN+rVV10", "program": "our DFT code", "energy_above_hull_meV_per_atom": 308, "magnetic_order": "none"}, "notes_on_the_results": {"notes": ["The remaining notes are on the crystal's structure and ground state.", "Its volume ends 8% smaller and its cell's a ends 6% shorter than in the measured structure from which it began. The calculation leaves out thermal and zero-point expansion."]}, "run_times": {"this_property": ["Our DFT code, r²SCAN+rVV10 single point with Bader charges (76 atoms, 60 k-points): 1.9 min on 16 vCPUs (Intel Xeon)."]}}